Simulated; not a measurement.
{"formula": "MgTiNi2Sb2", "space_group": "I-42d", "property": "band gap", "method": {"name": "HSE06, without phonons or spin–orbit coupling, but for the values that name the coupling", "program": "dft", "known_error": "In our tests on eight compounds of Cr, Fe, Co or Ni without moments, HSE06's gap was always wider than the measured one, by 0.5 to 2.3 eV, about as much as it lay above plain r²SCAN's."}, "notes": ["The change that spin–orbit coupling makes to the gap is from HSE06 made self-consistent with it."], "values": {"band_gap_eV": 0.54, "gap_type": "direct", "valence_top_at": "Γ", "conduction_bottom_at": "Γ", "least_direct_gap_eV": 0.54, "band_gap_with_spin_orbit_eV": 0.54, "least_direct_gap_with_spin_orbit_eV": 0.54}, "measured": ["Measured on MgTi(NiSb)2 (alloy, F-43m): band gap 0.22 eV (thermal activation of electrical conductivity)."], "structure": {"cell": {"a": 5.952, "c": 11.931}, "sites": [["Mg", "4a", 0, 0, 0], ["Ti", "4b", 0, 0, 0.5], ["Ni", "8d", 0.2689, 0.25, 0.125], ["Sb", "8c", 0, 0, 0.2468]], "relaxed_in": "r²SCAN", "starting_structure": "a calculated one from the Open Quantum Materials Database"}, "ground_state": {"method": "r²SCAN", "program": "dft", "energy_above_hull_meV_per_atom": 0, "band_gap_eV": 0.44, "band_gap_with_spin_orbit_eV": 0.44, "magnetic_order": "none"}, "run_times": {"this_property": ["HSE06 single point with band energies (12 atoms, 75 k-points, bands at 5 k-points): 68 s on 16 vCPUs (AMD EPYC).", "HSE06 single point (12 atoms, 16 k-points): 12 s on 16 vCPUs (AMD EPYC).", "HSE06+SOC single point (12 atoms, 16 k-points): 86 s on 16 vCPUs (AMD EPYC).", "Together these used 44 vCPU-minutes."]}}